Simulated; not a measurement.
{"formula": "Sc3GeN", "space_group": "P4/mbm", "property": "relaxed structure and formation energy", "method": {"name": "r²SCAN", "program": "dft", "known_error": "On compounds other than oxides and halides in our tests, it missed measured formation enthalpies by 0.06 eV per atom and volumes by 1.6% on average. Its competing phases and elements may have used one too. Put on one zero, their energies agreed within 0.13 meV per atom in nine of ten, but about one magnetic run in fifty ended in another state."}, "notes": ["A learned potential took the relaxation's first steps, and DFT finished it. No distortion of lower symmetry was looked for, except any that an order of spins or orbitals brings, so the crystal may be unstable against one.", "The hull is built from a list of measured and predicted phases of these elements, in the same method. Most of those were relaxed by a learned potential and then loosely by DFT, which in a few left the potential's cell as it was.", "In our tests the cohesive energies of 22 transition metals missed by 0.4 eV per atom on average, and a compound carries its elements' errors in proportion.", "The states at the Fermi level are averaged over about 0.1 eV.", "A label such as Sc1 counts that element's sites, in the structure's order.", "The formation energy is relative to hcp Sc (ferromagnetic in r²SCAN, unlike the real metal; the moments lower it by about 40 meV per atom), diamond Ge and N₂ molecules.", "Our list of phases has no other structure of this formula, so none was compared."], "caution": "Some of these results are doubtful; see the notes after them.", "values": {"formation_energy_eV_per_atom": -1.299, "energy_above_hull_meV_per_atom": 72, "cohesive_energy_eV_per_atom": 5.45, "band_gap_eV": 0.0, "states_at_fermi_level_per_eV_per_atom": 0.56, "unenhanced_sommerfeld_coefficient_mJ_per_K2_per_mol_of_atoms": 1.31, "density_g_per_cm3": 4.45, "volume_Å3_per_atom": 16.52, "magnetic_order": "ferromagnetic", "kind_of_order_is_decided_in_this_method": true, "net_moment_μB_per_formula_unit": 0.82, "dimensions_of_bonding": 3, "is_polar": false, "nearest_neighbours_Å": {"Sc–N": 2.19, "Sc–Ge": 2.83}, "neighbours": {"Sc1": "2 N at 2.22 Å (180° apart), 4 Ge at 3.05 Å and 8 Sc at 3.12 Å", "Sc2": "2 N at 2.19 Å (159° apart), 4 Ge (2 at 2.83 and 2 at 3.39 Å) and 9 Sc (4 at 3.10, 4 at 3.12 and 1 at 3.49 Å)", "Ge": "12 Sc (4 at 2.83, 4 at 3.05 and 4 at 3.39 Å)", "N": "6 Sc (4 at 2.19 and 2 at 2.22 Å) [NSc₆ octahedron]"}, "lowest_mixture_of_other_formulas": [{"formula": "Sc5Ge3", "space_group": "P6_3/mcm", "share_of_atoms": 0.533, "formation_energy_eV_per_atom": -0.919, "structure_is_from": "the Materials Project"}, {"formula": "Sc6N5", "space_group": "C2/m", "share_of_atoms": 0.44, "formation_energy_eV_per_atom": -2.002, "structure_is_from": "Alexandria"}, {"formula": "Sc", "share_of_atoms": 0.027}], "energy_above_that_mixture_meV_per_atom": 72}, "structure": {"cell": {"a": 6.095, "c": 4.446}, "sites": [["Sc", "2a", 0, 0, 0], ["Sc", "4h", 0.2026, 0.7026, 0.5], ["Ge", "2d", 0, 0.5, 0], ["N", "2b", 0, 0, 0.5]], "relaxed_in": "r²SCAN", "before_relaxation": {"source": "a calculated one, made by putting other elements into a structure from the Materials Project or the Crystallography Open Database and relaxing it with the learned potential PET-OMat", "space_group": "P4/mbm", "cell": {"a": 6.138, "c": 4.43}, "sites": [["Sc", "2a", 0, 0, 0], ["Sc", "4h", 0.2108, 0.7108, 0.5], ["Ge", "2d", 0, 0.5, 0], ["N", "2b", 0, 0, 0.5]]}}, "notes_on_the_results": {"notes": ["DFT often gives a metal weak moments that the real one lacks, so this one's may not be real."]}, "run_times": {"relaxation_and_ground_state": ["The learned potential PET-MAD, first guess at the structure, which DFT may not use (10 atoms): 12 s on 4 vCPUs (AMD EPYC).", "r²SCAN single point, 11 runs: from 8 s (10 atoms, 180 k-points, light settings) to 68 s (20 atoms, 100 k-points, spin-polarised, light settings) on 4 vCPUs, summing to 4.7 min.", "r²SCAN single point, 4 runs (20 atoms, spin-polarised, light settings): from 11 s (96 k-points) to 26 s (100 k-points) on 16 vCPUs (AMD EPYC), summing to 70 s.", "r²SCAN relaxation (10 atoms, 216 k-points, spin-polarised, 5 steps): 15 s on 16 vCPUs (AMD EPYC).", "r²SCAN relaxation (10 atoms, 216 k-points, 6 steps): 19 s on 4 vCPUs (AMD EPYC).", "r²SCAN single point (20 atoms, 90 k-points, spin-polarised, light settings): 20 s on 16 vCPUs (AMD EPYC).", "r²SCAN single point with band energies (10 atoms, 504 k-points, bands at 153 k-points, spin-polarised): 14 s on 16 vCPUs (AMD EPYC).", "Together these used 52 vCPU-minutes."]}}